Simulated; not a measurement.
{"formula": "CaSi2B2O8", "space_group": "Pnma", "property": "refractive index and optical absorption", "method": {"name": "r²SCAN by independent particles, moved to HSE06's gap, without excitons, local fields, phonons or spin–orbit coupling", "program": "dft", "known_error": "In our tests on 54 crystals with direct gaps over 1.2 eV, it missed the refractive index measured below the gap by 3% on average, while Abbe numbers were about a quarter too high, and absorption near the edge was often only half the measured."}, "notes": ["The onsets share the error of HSE06's gap. In our tests on 19 crystals other than halides to which it gave over 6 eV, HSE06 missed the measured gap, mostly an edge of absorption, by 0.65 eV on average, and was usually too narrow.", "The remaining notes are on the crystal's structure and ground state.", "The gap in r²SCAN is typically 20 to 30% too narrow, by our tests."], "structure": {"cell": {"a": 8.038, "b": 7.734, "c": 8.773}, "sites": [["Ca", "4c", 0.1146, 0.25, 0.0769], ["Si", "8d", 0.0531, 0.0556, 0.6925], ["B", "8d", 0.2418, 0.0794, 0.4195], ["O", "4c", 0.3168, 0.25, 0.4288], ["O", "4c", 0.4859, 0.25, 0.8366], ["O", "8d", 0.1009, 0.0786, 0.3142], ["O", "8d", 0.126, 0.0423, 0.865], ["O", "8d", 0.1935, 0.0035, 0.5681]], "relaxed_in": "r²SCAN", "starting_structure": "a measured one from the Crystallography Open Database"}, "values": {"refractive_index_at_long_wavelengths": 1.62, "electronic_permittivity": 2.61, "refractive_index_at_589_nm": 1.63, "birefringence_at_long_wavelengths": 0.002, "birefringence_at_589_nm": 0.002, "abbe_number": 89, "onset_of_direct_absorption_at_1_per_μm_eV": 8.48, "onset_above_band_gap_eV": 0.81, "onset_of_direct_absorption_at_10_per_μm_eV": 9.04, "direct_absorption_at_589_nm_per_μm": 0, "efficiency_of_an_ideal_solar_cell_0.5_μm_thick_by_direct_absorption_percent": 0.0}, "measured": ["Measured: refractive index 1.633 (danburite, at 589 nm).", "Measured: size of the birefringence 0.006 (danburite, single crystal, at 589 nm).", "Measured: size of the birefringence 0.006 (danburite, single crystal, at 589 nm, approximate, yellow natural gem)."], "ground_state": {"method": "r²SCAN", "program": "dft", "energy_above_hull_meV_per_atom": 0, "magnetic_order": "none"}, "notes_on_the_results": {"notes": ["Every transition is moved up by 1.19 eV, which makes the least direct gap 7.68 eV, as in HSE06. That is also its band gap.", "The transition across r²SCAN's least direct gap, at Γ, is forbidden or nearly so: its Kane energy 2|p|²/m is under 0.01 eV. The first transition at that point whose mean Kane energy is 1 eV or more lies 1.11 eV higher.", "Direct absorption that is under 1 per μm, but can still matter in a thick piece, begins at the least direct gap of 7.68 eV.", "Some polarisation reaches 1 per μm at 8.26 eV, and at 8.55 eV all of them do, a spread of 0.29 eV. By axis, it is first reached at 8.55 eV along a, 8.54 eV along b and 8.26 eV along c.", "Up to 15 eV, the mean ε₂, smoothed, has a peak of 2.7 at 12.9 eV."]}, "run_times": {"this_property": ["HSE06 single point (52 atoms, 3×3×3 k-mesh): 30 s on 16 vCPUs (AMD EPYC).", "r²SCAN single point with independent-particle optics, 2 runs (52 atoms, 36 k-points): 22 s (1 k-point for the optics, 113 empty bands) and 5.8 min (158 empty bands) on 16 vCPUs (AMD EPYC).", "Together these used 1.8 vCPU-hours."]}}